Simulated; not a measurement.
{"formula": "CsEu2F7", "space_group": "C2/m", "property": "magnetic ground state among collinear orders", "method": {"name": "r²SCAN", "program": "dft", "known_error": "On compounds whose moments are Eu's in our tests, it told rightly whether a magnet has a net moment or is an antiferromagnet in 40 of 65, gave a net moment to 25 of the 51 antiferromagnets, and gave moments to all 6 that have no magnetic order."}, "notes": ["The moments are spins alone, and a site's is that within a sphere whose radius is about 0.4 of its atom's shortest bond.", "r²SCAN puts Eu's filled 4f levels too high, which narrows the gap of a compound of divalent Eu or closes it, and its volume can be 5% too small. It also binds trivalent Eu too weakly, by about 0.6 eV for each Eu atom beyond its usual error, in our test against measurement.", "Beside the open 4f shell of trivalent Ce, Eu or Yb, the gap in r²SCAN usually opens at the 4f levels, and was 4 to 8 times too narrow in our tests on five oxides."], "caution": "Some of these results are doubtful; see the notes after them.", "structure": {"cell": {"a": 13.603, "b": 8.956, "c": 6.883, "beta": 117.2}, "sites": [["Cs", "4i", 0.2313, 0, 0.4654], ["Eu", "8j", 0.0947, 0.2498, 0.8073], ["F", "4g", 0, 0.2071, 0], ["F", "4i", 0.0919, 0, 0.7675], ["F", "4i", 0.3965, 0, 0.1928], ["F", "8j", 0.084, 0.2649, 0.4608], ["F", "8j", 0.2285, 0.2732, 0.1605]], "relaxed_in": "r²SCAN", "starting_structure": "a calculated one, made by putting other elements into a structure from the Materials Project or the Crystallography Open Database and relaxing it with the learned potential PET-OMat"}, "values": {"magnetic_order": "ferromagnetic", "kind_of_order_is_decided_in_this_method": false, "net_moment_μB_per_formula_unit": 12.0, "magnetisation_T": 0.75, "site_moments_μB": {"Eu": 5.88}, "list_of_orders": [{"order": "spins opposed in half of the Eu–Eu pairs at 3.82 Å, none at 4.47 Å and all at 6.80 Å", "energy_meV_per_magnetic_atom": 0.0}, {"order": "parallel spins", "energy_meV_per_magnetic_atom": 0}, {"order": "spins opposed in all of the Eu–Eu pairs at 3.82 Å, none at 4.47 Å and all at 6.80 Å", "energy_meV_per_magnetic_atom": 0.2}, {"order": "spins opposed in half of the Eu–Eu pairs at 3.82 Å, none at 4.47 Å and none at 6.80 Å", "energy_meV_per_magnetic_atom": 0.2}, {"order": "spins opposed in half of the Eu–Eu pairs at 3.82 Å, all at 4.47 Å and none at 6.80 Å", "energy_meV_per_magnetic_atom": 1.8}]}, "ground_state": {"method": "r²SCAN", "program": "dft", "energy_above_hull_meV_per_atom": null}, "notes_on_the_results": {"notes": ["By their coarse meshes of k-points, the list's energies can be several meV off.", "The crystal's relaxation began in space group Cmmm with 10 atoms in the primitive cell, and didn't keep that symmetry.", "Its Eu has a moment of about 6 μB, which marks it as trivalent, or nearly so. The real trivalent ion has no moment in its ground state, since its orbital moment, which is left out here, cancels its spin. r²SCAN also puts its one empty majority-spin 4f level at or just above the Fermi level, which closes any real gap or makes it far too narrow.", "The magnetic order is undecided, since the lowest states are too close to rank with confidence. One of them has opposed spins and no net moment, and the values are for another. The pairs that F bridges at over 140° are Eu–F–Eu at 4.47 Å (161 to 174°).", "This is the lowest state found from 17 collinear starts. The list's distances and energies, per Eu, are from rougher runs with fewer k-points, on the structure relaxed from parallel spins. With the full k-points, and relaxed only where that promised a gain, the best other state lies within 0.1 meV per Eu of it. In the rougher runs, an opposed order at +1.8 meV per Eu has a gap in r²SCAN that is 0.18 eV wider than parallel spins'. The list leaves out further states, from +0.3 up.", "The f electrons can settle in several states here, and a plain start needn't reach the lowest. So after a first relaxation and search of the magnetic orders, the DFT code searched for it, on coarse settings and with no symmetry imposed. The r²SCAN structure and order were then found again, starting from that search's orbitals. A lower state may still exist, as in a larger cell. The starts and orders that this record tells of are the second search's. Each search of the orbitals was also tried with a negligible U, of 10⁻⁶ eV, which can change where it ends. The crystal isn't compared with competing phases, since their orbitals weren't searched in that way."]}}